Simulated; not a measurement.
{"property": "XPS core-level shifts at a defect", "host": "β-Ga₂O₃", "formula": "Ga2O3", "space_group": "C2/m", "defect": "F on a site of O next to a vacancy of O", "symbol": "F_O–v_O(+1)", "charge": 1, "series": ["Core-level shifts of F in β-Ga₂O₃", "Core-level shifts of the host's atoms around a guest on a site of O next to a vacancy of O in β-Ga₂O₃"], "method": "Every value is calculated by DFT, and not measured, in the plane-wave PAW program VASP 6.6.1. The cell has 170 sites, on a lattice from r²SCAN in our DFT code, with one mean-value k-point, a cutoff of 410 eV, a finer grid for the density than usual and the PAW files F, Ga_d_GW and O. The start is the lowest state of this charge in an earlier search of many sites, shapes and spins, in r²SCAN and HSE06. Its relaxation is in the meta-GGA r²SCAN, as a closed shell. That state's bonds, charges and core levels are used to choose at most three atoms, within 5.5 Å of the defect. On that structure, r²SCAN, the screened hybrid HSE06 and the GGA PBEsol give each one's binding energy as the difference of two total energies (ΔSCF), without and with a whole core hole. Its electron leaves the cell, the valence electrons relax, and the atoms and the other core electrons are held. The hole has no spin, and there is no spin–orbit coupling. Such an energy holds a constant of the PAW file, so only its shift is given, from a reference in the same supercell. Our own code aligns each cell with the perfect one by its far atoms' core levels, and takes out the potential of a charged defect's images, as Kumagai and Oba's point charges (Phys. Rev. B 89, 195205) in the crystal's calculated static permittivity. Bader charges are from critic2, with the smooth valence density summed in the whole density's basins, so they can differ from all-electron ones. The warm-ups start from neutral atoms' density, which in a charged cell draws a harmless warning from VASP's mixer (BRMIX).", "definitions": "A positive shift is to a higher binding energy. It's that between two peaks of one sample, with one Fermi level, in the limit of few defects. A defect that moves the Fermi level also moves all the peaks together, which isn't counted. A charged defect's own potential is counted, with no screening by free carriers or by a nearby defect of the other sign. The initial-state part is from the Kohn–Sham core level in the ground state, and the screening part is the rest, which is negative where the electrons screen the hole better than at the reference. The final state is the one that an SCF with a closed shell reached, and there are no satellites, widths or intensities. Few atoms lie beside a dilute defect, so a shift doesn't show that its peak could be seen. A small v is a vacancy.", "lab_check": "This method missed its lab check, whose mark was a mean miss of 25%. On 36 shifts of a host's atom with one or two known bonds changed, r²SCAN's mean miss was 0.63 eV, or 56% of the measured shifts' mean size (59% in HSE06 and 52% in PBEsol). Of the 34 that were measured at 0.3 eV or more, it gave 33 the right sign and 1 almost no shift, but it gave the smaller shift of Si–H in silicon the wrong sign. All are lines of O, C, Si, Ge or As, so no metal's line was checked, and none was measured at a lone defect in a bulk crystal. They are of the same bond at a surface, at an interface or in a film, where its strain, screening and charge differ. Our shift was too large in 13 of the 14 where our defect was charged (mostly O–H), and too small in 15 of the 22 where it was neutral. On 6 shifts between two forms of a guest, mostly in heavily doped or implanted samples, r²SCAN's mean miss was 2.55 eV (89%), with every sign right. Most of that miss is from two shifts in SiO₂ between forms of opposite charge, which it made about 2.5 times too large.", "known_error": "In our tests in r²SCAN, a cell about twice as large moved 35 shifts at 16 charged defects by a mean 0.02 eV (1.5% of their mean size) and at most 0.08, and 12 shifts at 6 neutral ones by a mean 0.04 eV (6%) and at most 0.15, at a deep defect in silicon. A cutoff of 600 eV with harder PAW files for the light elements moved 20 shifts by a mean 0.01 eV (0.7%). Like atoms' core levels in the perfect cells differ by up to 0.04 eV, and mostly by under 0.01, so a shift of under 0.1 eV means little. Searching 61 defects again, with three times the random moves, found a lower state at 7 of their 183 stable charges (4%).", "lines": [{"line": "F 1s", "atom": "F1", "which": "the defect's own F", "neighbours_in_r²SCAN": "3 Ga at 2.05 to 2.12 Å and 1 O at 2.62 Å", "Bader_charge_in_r²SCAN_e": -0.8, "against": "the line of F_O(+1) in the same crystal", "shift_eV": {"r²SCAN": -0.56, "HSE06": -0.59, "PBEsol": -0.53}, "agreement_between_methods": "The three methods agree on the sign. They span 0.06 eV, or 11% of their mean size.", "parts_in_r²SCAN_eV": {"initial_state": -0.41, "screening": -0.15}, "alignment_and_images_included_in_r²SCAN_eV": -0.05, "reference_sites_in_r²SCAN": [{"neighbours": "3 Ga at 1.93 to 2.18 Å", "Bader_charge_e": -0.79}]}, {"line": "Ga 2p", "atom": "Ga2", "which": "the Ga whose bonds the defect changes most, or one of several such, which is on or near a site of its own, 1.5 Å from the nearest part of the defect", "neighbours_in_r²SCAN": "2 O at 1.87 to 1.89 Å, 1 F at 2.05 Å and 1 Ga at 2.49 Å", "Bader_charge_in_r²SCAN_e": 1.22, "against": "the line of Ga on the same kind of site in the perfect crystal", "shift_eV": {"r²SCAN": 0.49, "HSE06": 0.48, "PBEsol": 0.44}, "shift_from_the_mean_line_of_all_its_sites_eV": {"r²SCAN": 0.53, "HSE06": 0.53, "PBEsol": 0.51}, "agreement_between_methods": "The three methods agree on the sign. They span 0.05 eV, or 11% of their mean size.", "parts_in_r²SCAN_eV": {"initial_state": 0.89, "screening": -0.4}, "alignment_and_images_included_in_r²SCAN_eV": 0.25, "reference_sites_in_r²SCAN": [{"is_this_atom's": true, "share": 0.5, "neighbours": "4 O at 1.84 to 1.87 Å", "Bader_charge_e": 1.91, "shift_from_the_mean_eV": 0.04}, {"share": 0.5, "neighbours": "6 O at 1.94 to 2.08 Å", "Bader_charge_e": 2.0, "shift_from_the_mean_eV": -0.04}]}, {"line": "O 1s", "atom": "O7", "which": "of the O at and around the defect, the one with the largest initial-state shift, which is on or near a site of its own, 2.6 Å from the nearest part of the defect", "neighbours_in_r²SCAN": "4 Ga at 1.89 to 2.06 Å", "Bader_charge_in_r²SCAN_e": -1.3, "against": "the line of O on the same kind of site in the perfect crystal", "shift_eV": {"r²SCAN": 0.57, "HSE06": 0.58, "PBEsol": 0.54}, "shift_from_the_mean_line_of_all_its_sites_eV": {"r²SCAN": 0.67, "HSE06": 0.68, "PBEsol": 0.65}, "agreement_between_methods": "The three methods agree on the sign. They span 0.04 eV, or 7% of their mean size.", "parts_in_r²SCAN_eV": {"initial_state": 0.58, "screening": -0.01}, "alignment_and_images_included_in_r²SCAN_eV": 0.23, "reference_sites_in_r²SCAN": [{"is_this_atom's": true, "share": 0.33, "neighbours": "4 Ga at 1.87 to 2.08 Å", "Bader_charge_e": -1.31, "shift_from_the_mean_eV": 0.1}, {"share": 0.33, "neighbours": "3 Ga at 1.84 to 1.94 Å", "Bader_charge_e": -1.3, "shift_from_the_mean_eV": 0.12}, {"share": 0.33, "neighbours": "3 Ga at 1.84 to 1.94 Å", "Bader_charge_e": -1.3, "shift_from_the_mean_eV": -0.22}]}], "structure_in_r²SCAN": {"shape": "One F lies on a 3-fold site of O, with 3 Ga at 2.05 to 2.12 Å and 1 O at 2.62 Å. A 3-fold site of O is empty, 2.91 Å from the F. Of the host's other atoms, these have drawn together: Ga–Ga from 3.04 to 2.49 Å. The empty site of O is of kind 2 of 3, which has 3 Ga at 1.84 to 1.94 Å in the perfect crystal. The site of O that holds F is of kind 3 of 3, which has 3 Ga at 1.84 to 1.94 Å in the perfect crystal.", "largest_force_eV_per_Å": 0.02, "triplet_above_the_closed_shell_at_this_structure_and_k_point_eV": 3.47, "nearest_and_most_shifted_atoms": {"columns": "atom, x, y and z (Å from the defect's middle), Bader charge (e), and initial-state shift (eV; F 1s, Ga 2p and O 1s) from its own site in the perfect crystal, or for one of the defect's own atoms from its reference", "rows": ["F1 0.728 -0.761 1.005 -0.80 -0.41", "Ga2 0.120 -0.435 -0.927 +1.22 +0.89", "Ga3 0.240 2.042 -0.710 +1.45 +0.52", "Ga4 0.337 -2.357 2.323 +2.01 +0.62", "Ga5 0.361 0.847 2.342 +2.00 +0.61", "Ga6 -2.833 0.767 -1.374 +1.90 +0.78", "O7 0.193 -0.756 3.572 -1.30 +0.58", "O8 -0.160 0.753 -3.633 -1.31 +0.44", "O9 -2.934 2.235 -0.180 -1.29 +0.55", "O10 -2.948 -0.712 -0.183 -1.29 +0.56", "O11 -1.483 0.750 1.838 -1.30 +0.51", "O12 -0.703 -2.114 -0.995 -1.28 +0.36", "O13 2.232 -2.252 2.882 -1.30 +0.37", "O14 -1.514 -2.262 1.868 -1.29 +0.44", "O15 2.255 0.740 2.886 -1.30 +0.37", "O16 -2.478 -0.708 -2.719 -1.30 +0.50"]}, "references": {"F_O(+1)": "One F lies on a 3-fold site of O, with 3 Ga at 1.93 to 2.18 Å. The site of O that holds F is of kind 3 of 3, which has 3 Ga at 1.84 to 1.94 Å in the perfect crystal."}, "primitive_cell_Å": ["0.0000 3.0398 0.0000", "-1.3888 0.0000 5.6410", "6.1283 -1.5199 0.0022"], "supercell_matrix": [[-2, -2, -1], [-4, 1, 0], [1, -1, -2]], "nearest_image_Å": 12.6}, "run_times": ["r²SCAN relaxation in VASP, with core levels and a triplet's single point, 2 runs (169 to 170 atoms): 1,384 to 1,823 s each on 16 vCPUs (AMD EPYC).", "r²SCAN relaxation of the perfect cell in VASP, with core levels (170 atoms): 1,010 s on 16 vCPUs (AMD EPYC).", "r²SCAN single point in VASP, and its Bader charges in critic2, 3 runs (169 to 170 atoms): 459 to 693 s each on 16 vCPUs (AMD EPYC, Intel Xeon).", "r²SCAN single points without a core hole and with each, in VASP, from a semilocal warm-up, 4 runs (169 to 170 atoms): 901 to 2,180 s each on 16 vCPUs (AMD EPYC).", "HSE06 single point without a core hole, in VASP, from a semilocal warm-up, 3 runs (169 to 170 atoms): 2,408 to 2,837 s each on 16 vCPUs (AMD EPYC, Intel Xeon).", "HSE06 single point with a core hole, in VASP, from a semilocal warm-up, 9 runs (169 to 170 atoms): 2,048 to 3,649 s each on 16 vCPUs (AMD EPYC, Intel Xeon).", "PBEsol single points without a core hole and with each, in VASP, from a semilocal warm-up, 4 runs (169 to 170 atoms): 577 to 1,036 s each on 16 vCPUs (AMD EPYC).", "PBEsol single point without a core hole, in VASP, from a semilocal warm-up (170 atoms): 371 s on 16 vCPUs (AMD EPYC)."]}